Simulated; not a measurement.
{"formula": "CoNi6Pd", "space_group": "P4/mmm", "property": "plasma frequency and Fermi velocity", "method": {"name": "r²SCAN", "program": "The DFT code and BoltzTraP2 26.3.1", "known_error": "In our tests on 28 metals, its plasma frequencies missed the measured ones by 13% in the median and were mostly too high, most of all in the magnets Fe and FeSn, at 1.7 and 2.6 times the measured."}, "notes": ["BoltzTraP2 interpolated the bands from 1330 irreducible k-points. The sums over the Fermi surface are at 300 K, without spin–orbit coupling. The plasma frequency is Drude's, unscreened. All electrons are taken to have one mean free path λ, which isn't calculated. Correlations that make electrons heavier are left out.", "These are the figures of the magnetic order that is given, and can change much with that order.", "The remaining notes are on the crystal's structure and ground state.", "r²SCAN puts the magnetic metals Cr, Fe and Co too low in energy beside many of their compounds, so one that has been made can seem unstable, most of all where that element is among its competing phases.", "r²SCAN can give a metal moments that are too large, or that the real one lacks, and can choose the wrong order."], "structure": {"cell": {"a": 3.571, "c": 7.003}, "sites": [["Co", "1a", 0, 0, 0], ["Ni", "1c", 0.5, 0.5, 0], ["Ni", "1d", 0.5, 0.5, 0.5], ["Ni", "4i", 0, 0.5, 0.2369], ["Pd", "1b", 0, 0, 0.5]], "relaxed_in": "r²SCAN", "starting_structure": "a calculated one from the Alexandria database"}, "values": {"plasma_frequency_eV": 6.29, "rms_fermi_velocity_1e5_m_per_s": 4.27, "resistivity_times_mean_free_path_1e-16_ohm_m2": 7.16, "lowest_plasma_frequency_eV": 6.14, "highest_plasma_frequency_eV": 6.37, "resistivity_times_mean_free_path_along_best_axis_1e-16_ohm_m2": 6.8, "resistivity_times_mean_free_path_along_worst_axis_1e-16_ohm_m2": 8.02, "spin_polarisation_of_current_percent": 48}, "ground_state": {"method": "r²SCAN", "program": "dft", "energy_above_hull_meV_per_atom": 29, "magnetic_order": "ferromagnetic"}, "notes_on_the_results": {"notes": ["The plasma frequency is 6.37 eV in the ab plane and 6.14 along c, with a root mean square of 6.29.", "The resistivity times λ is 6.80 × 10⁻¹⁶ Ω m² in the ab plane and 8.02 along c, with a harmonic mean of 7.16.", "The mean plasma frequency is 5.42 eV for the majority spin and 3.20 eV for the minority spin, which add in squares. In these sums the two spins have 0.14 and 0.78 states per eV and atom, with root-mean-square velocities of 9.42 and 2.36 × 10⁵ m/s. With one relaxation time, the current's spin polarisation is 48%, in favour of the majority spin."]}, "run_times": {"this_property": ["r²SCAN single point with band energies, 10 runs (8 atoms, 968 k-points, spin-polarised): from 14 s (bands at 90 k-points) to 25 s (bands at 320 k-points) on 16 vCPUs (AMD EPYC), summing to 3.4 min.", "BoltzTraP2, band interpolation and Boltzmann transport, 4 runs (8 atoms): from 41 s (22 bands, 500 irreducible k-points) to 70 s (22 bands, 216 irreducible k-points) on 4 vCPUs, summing to 4.0 min.", "Together these used 70 vCPU-minutes."]}}